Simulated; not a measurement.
{"formula": "ZrNiRuAl", "space_group": "F-43m", "property": "magnetic ground state among collinear orders", "method": {"name": "r²SCAN", "program": "dft", "known_error": "On metals of V to Ni other than oxides and halides in our tests, it told rightly whether a magnet has a net moment or is an antiferromagnet in 82 of 96, made strong magnets' net moments 14% too large on average, and gave moments to 13 of 22 that have no magnetic order. Its competing phases and elements may have used any of our builds. Put on one zero, their energies agreed within 0.13 meV per atom in nine of ten, but about one magnetic run in fifty ended in another state."}, "notes": ["The moments are spins alone, and a site's is that within a sphere whose radius is about 0.4 of its atom's shortest bond.", "Moments that are too large can reverse the polarisation's sign, as they do in iron.", "In our tests r²SCAN made most magnetic metals' net moments too large, a few by over half. A weak moment can be several times too large, and even a large one may not be real."], "caution": "Some of these results are doubtful; see the notes after them.", "structure": {"cell": {"a": 6.193}, "sites": [["Zr", "4a", 0, 0, 0], ["Ni", "4c", 0.25, 0.25, 0.25], ["Ru", "4d", 0.75, 0.75, 0.75], ["Al", "4b", 0.5, 0.5, 0.5]], "relaxed_in": "r²SCAN", "starting_structure": "a calculated one from the Alexandria database"}, "values": {"magnetic_order": "ferromagnetic", "kind_of_order_is_decided_in_this_method": true, "net_moment_μB_per_formula_unit": 0.65, "magnetisation_T": 0.13, "site_moments_μB": {"Ni": 0.44, "Ru": 0.2}, "spin_polarisation_at_fermi_level_percent": -7, "list_of_orders": [{"order": "parallel spins", "energy_meV_per_magnetic_atom": 0}, {"order": "spins opposed in 2/3 of the Ni–Ni pairs at 4.38 Å (0.1 μB on Ru)", "energy_meV_per_magnetic_atom": 11.4}, {"order": "no moments", "energy_meV_per_magnetic_atom": 15.3}]}, "ground_state": {"method": "r²SCAN", "program": "dft", "energy_above_hull_meV_per_atom": 71}, "notes_on_the_results": {"notes": ["By their coarse meshes of k-points, the list's energies can be several meV off.", "The polarisation is averaged over about 0.1 eV, and is negative since it favours the minority spin.", "DFT often gives a metal weak moments that the real one lacks, so this one's may not be real.", "This is the lowest state found from ten collinear starts. The list's distances and energies, per Ni, are from rougher runs with fewer k-points, on the structure relaxed from parallel spins. With the full k-points, and relaxed only where that promised a gain, the best other state lies 9.8 meV per Ni higher."]}}